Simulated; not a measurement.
{"formula": "Mn6FeRu5", "space_group": "Immm", "property": "altermagnetism and spin splitting", "method": {"name": "r²SCAN", "program": "dft", "known_error": "Its classing of a given order agreed with a second analysis for all 137 antiferromagnets in our tests, so it is as sure as the calculated order and structure."}, "notes": ["The remaining notes are on the crystal's structure and ground state.", "r²SCAN puts the magnetic metals Cr, Fe and Co too low in energy beside many of their compounds, so one that has been made can seem unstable, most of all where that element is among its competing phases.", "r²SCAN can give a metal moments that are too large, or that the real one lacks, and can choose the wrong order.", "r²SCAN's large moments on Mn made several metals' volumes over 5% too large in our tests."], "caution": "The crystal's structure or ground state is in some doubt; see the notes after the results.", "values": {"is_altermagnet": false, "largest_spin_moment_within_a_sphere_μB": 3.46}, "structure": {"cell": {"a": 3.811, "b": 7.575, "c": 11.108}, "sites": [["Mn", "4g", 0, 0.2657, 0], ["Mn", "8l", 0, 0.245, 0.3321], ["Fe", "2b", 0, 0.5, 0.5], ["Ru", "2c", 0.5, 0.5, 0], ["Ru", "4i", 0, 0, 0.1516], ["Ru", "4j", 0.5, 0, 0.3262]], "relaxed_in": "r²SCAN", "starting_structure": "a calculated one from the Alexandria database"}, "ground_state": {"method": "r²SCAN", "program": "dft", "energy_above_hull_meV_per_atom": 27, "magnetic_order": "antiferromagnetic"}, "notes_on_the_results": {"notes": ["In the calculated order, spins are opposed in all of the Mn2–Mn2 pairs at 2.64 Å and in all of the Mn1–Mn2 pairs at 2.67 Å. An element's sites are numbered as they come in the structure. The real crystal's pattern can be another.", "It isn't an altermagnet, since a translation takes one spin's atoms to the other's, which makes the two spins' bands the same at every k-point. None of the orders that were searched is one.", "The remaining notes are on the crystal's structure and ground state.", "The crystal's relaxation moved far from the starting structure."]}}